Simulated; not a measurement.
{"formula": "TiNi3", "space_group": "P6_3/mmc", "property": "the elastic constants, and the bulk, shear and Young's moduli", "method": {"name": "small strains, starting from the crystal as relaxed in vdW-DF2", "program": "VASP 6.6.1", "run_in": "vdW-DF2", "as_run": ["VASP strained the relaxed crystal, in vdW-DF2."], "in_general": "The cell is strained slightly along each independent direction, its atoms are relaxed, and the elastic constants are read from the stresses, in the ground state's own method and magnetic order. The moduli are Hill's means for a dense polycrystal at 0 K. They say how a perfect crystal gives at first, and nothing of when it yields or breaks. Our DFT code, VASP or ABINIT gives the forces and stresses, and our own scripts fit the constants to them. Outside our DFT code they also relax the atoms, and they correct VASP's stress for its cutoff."}, "notes": ["VASP strained the relaxed crystal, in vdW-DF2."], "values": {"bulk_modulus_in_GPa": 162, "shear_modulus_in_GPa": 79, "Young's_modulus_in_GPa": 203}, "structure": {"cell": {"a": 5.222, "c": 8.524}, "sites": [["Ti", "2a", 0, 0, 0], ["Ti", "2c", "1/3", "2/3", 0.25], ["Ni", "6g", 0.5, 0, 0], ["Ni", "6h", 0.8291, 0.6582, 0.25]], "relaxed_in": "vdW-DF2", "starting_structure": "a measured one from the Crystallography Open Database"}, "notes_on_the_results": {"notes": ["Elastic constants in GPa (atoms relaxed under strains of about 2%, x along a and y in the plane of a and b): C₁₁ = 276, C₁₂ = 111, C₁₃ = 97.3, C₃₃ = 290, C₄₄ = 67.5.", "A polycrystal, by Hill's mean: bulk modulus 162 GPa, shear modulus 78.6 GPa, Young's modulus 203 GPa, Poisson's ratio 0.29."]}, "run_times": {"this_calculation": ["The learned potential PET-OMat, finite-difference Hessian to precondition DFT's relaxation, 4 runs (16 atoms): 9 to 12 s each on 4 vCPUs (Intel Xeon), summing to 42 s.", "VASP, vdW-DF2 relaxation in a fixed cell for the elastic constants, 4 runs (16 atoms, 847 k-points): from 16 min to 66 min (both of those: 3 steps) on 32 vCPUs, summing to 2.7 h.", "Together these used 85 vCPU-hours."]}}